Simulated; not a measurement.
{"formula": "SrIr2O6", "space_group": "P-31m", "property": "phonon spectrum", "method": {"name": "harmonic phonons by finite displacements in r²SCAN", "program": "The DFT code for the forces and phonopy 4.13 for the interpolation, with our own scripts for the force constants and sums", "known_error": "In our tests of r²SCAN on magnetic insulators, mostly with a U, the highest optical frequency at Γ, without any longitudinal shift, was typically 1% from the measured one and at worst 35% (17 crystals), and the entropy, which lacks the spins' part, up to 22% too low (4)."}, "notes": ["The force constants are from frozen waves at 6 distinct wavevectors, on a superlattice that is at least 10 Å across. One 10.5 Å across wasn't run, since it might have passed our limits on one calculation's memory, time or number of runs.", "Its magnetic state has less symmetry than its space group, as has any distortion that comes with it, which can split modes, and where it makes two kinds of one named point, the softer is listed.", "The LO–TO splitting is from Born charges and ε∞ found by perturbation theory with PBEsol+U, on the crystal as relaxed in PBEsol+U, with a U of 2.5 eV on Ir, so the longitudinal modes and the highest frequency are less sure than the rest.", "The sums over the modes are given whether or not the crystal survives to each temperature, and leave out anharmonicity, thermal expansion and the spins' part.", "An instability between the calculated wavevectors could be missed, as could a weak one to a uniform strain.", "The Debye temperature is that of a Debye spectrum with the same mean frequency, and can lie far from the usual one, which rests on the sound waves.", "A negative frequency is an imaginary one.", "Wavevectors q are in the reciprocal axes of the conventional cell.", "The values leave out spin–orbit coupling.", "The remaining notes are on the crystal's structure and ground state.", "The ground state's two gaps alone don't show whether spin–orbit coupling has inverted the bands.", "With spin–orbit coupling a gap in r²SCAN is usually too narrow, unless the bands are inverted, so it needn't be nearer the real one than the gap without.", "The magnetic orders were compared without spin–orbit coupling, which is strong on Ir, and can change which is lowest.", "r²SCAN can choose the wrong magnetic order, or give one to a crystal that really has none."], "caution": "Some of these results are doubtful; see the notes after them.", "values": {"has_imaginary_modes": false, "highest_frequency_cm-1": 684, "optical_frequencies_at_gamma_cm-1": [119, 124, 131, 161, 228, 236, 244, 268, 271, 305, 315, 339, 467, 486, 511, 515, 518, 546, 558, 593, 595, 605, 610, 684], "frequencies_at_zone_boundary_cm-1": {"L": [46, 64, 100, 113, 124, 129, 159, 190, 220, 242, 251, 271, 295, 332, 341, 463, 496, 528, 530, 558, 571, 572, 590, 592, 599, 637, 650], "A": [52, 53, 76, 108, 110, 164, 175, 213, 238, 245, 262, 262, 315, 326, 329, 459, 486, 516, 525, 544, 557, 566, 580, 603, 607, 647, 669], "M": [53, 73, 91, 111, 114, 134, 165, 176, 210, 249, 249, 257, 307, 309, 359, 454, 475, 514, 552, 554, 568, 592, 603, 603, 605, 637, 643]}, "dispersion_cm-1": {"(ζ, 0, 0)": {"ζ = 0": [0, 0, 0, 119, 128, 131, 161, 228, 236, 244, 268, 271, 305, 317, 339, 467, 486, 511, 515, 526, 546, 577, 593, 595, 609, 610, 684], "ζ = 1/4*": [-5, 52, 91, 111, 122, 129, 143, 213, 222, 238, 264, 267, 306, 317, 348, 460, 479, 509, 541, 543, 556, 590, 594, 594, 608, 616, 669], "ζ = 1/2": [53, 73, 91, 111, 114, 134, 165, 176, 210, 249, 249, 257, 307, 309, 359, 454, 475, 514, 552, 554, 568, 592, 603, 603, 605, 637, 643]}, "(ζ, ζ, 0)": {"ζ = 0": [0, 0, 0, 120, 128, 131, 161, 228, 236, 244, 268, 271, 306, 317, 339, 467, 486, 512, 515, 525, 546, 569, 595, 599, 610, 610, 684], "ζ = 1/3*": [73, 80, 93, 104, 109, 139, 172, 174, 198, 244, 268, 275, 301, 307, 351, 447, 501, 516, 539, 564, 565, 576, 588, 610, 624, 632, 642], "ζ = 1/2": [54, 79, 90, 112, 113, 139, 164, 179, 221, 247, 260, 264, 306, 325, 340, 463, 503, 522, 523, 558, 563, 575, 584, 596, 616, 640, 649]}, "(0, 0, ζ)": {"ζ = 0": [0, 0, 0, 120, 124, 161, 163, 228, 239, 244, 268, 271, 305, 315, 339, 467, 486, 515, 518, 526, 558, 564, 595, 605, 610, 620, 684], "ζ = 1/4*": [35, 35, 54, 115, 118, 163, 170, 221, 239, 244, 264, 265, 311, 321, 335, 463, 486, 516, 522, 534, 558, 565, 588, 604, 608, 632, 679], "ζ = 1/2": [52, 53, 76, 108, 110, 164, 175, 213, 238, 245, 262, 262, 315, 326, 329, 459, 486, 516, 525, 544, 557, 566, 580, 603, 607, 647, 669]}}, "density_of_states": {"bin_width_cm-1": 40, "percent_of_modes": [1, 7, 9, 8, 3, 6, 10, 6, 5, 0, 0, 4, 6, 8, 13, 9, 4, 0]}, "mean_frequency_cm-1": 358, "mean_frequency_by_element_cm-1": {"Sr": 124, "Ir": 191, "O": 452}, "debye_temperature_of_the_mean_frequency_K": 686, "widest_gap_cm-1": 83, "branch_groups": [{"branches": 12, "range_cm-1": [0, 281], "kinetic_energy_percent": {"Ir": 43, "O": 32, "Sr": 25}}, {"branches": 3, "range_cm-1": [294, 362], "kinetic_energy_percent": {"O": 91}}, {"branches": 1, "range_cm-1": [445, 469], "kinetic_energy_percent": {"O": 95}}, {"branches": 11, "range_cm-1": [475, 684], "kinetic_energy_percent": {"O": 95}}], "zero_point_energy_meV_per_atom": 66.5, "vibrational_free_energy_meV_per_atom": {"50 K": 66, "100 K": 64, "200 K": 54, "298 K": 36, "600 K": -54, "1000 K": -228}, "vibrational_entropy_J_per_K_mol_atoms": {"50 K": 2.0, "100 K": 6.0, "200 K": 13.8, "298 K": 20.6, "600 K": 35.5, "1000 K": 47.7}, "isochoric_heat_capacity_J_per_K_mol_atoms": {"50 K": 3.6, "100 K": 8.1, "200 K": 14.9, "298 K": 18.9, "600 K": 23.1, "1000 K": 24.2}, "isochoric_specific_heat_at_298_K_J_per_g_K": 0.3, "mean_on_site_force_constant_N_per_m": {"Sr": 88, "Ir": 648, "O": 218}, "rms_displacement_along_one_axis_at_298_K_Å": null, "rms_displacement_along_one_axis_at_0_K_Å": null, "rms_displacement_by_axis_at_298_K_Å": null}, "structure": {"cell": {"a": 5.247, "c": 5.304}, "sites": [["Sr", "1a", 0, 0, 0], ["Ir", "2d", "1/3", "2/3", 0.5], ["O", "6k", 0.3707, 0, 0.3025]], "relaxed_in": "r²SCAN", "starting_structure": "a calculated one, made by putting other elements into a structure from the Materials Project or the Crystallography Open Database and relaxing it with the learned potential PET-OMat"}, "ground_state": {"method": "r²SCAN", "program": "dft", "energy_above_hull_meV_per_atom": 13, "magnetic_order": "antiferromagnetic", "kind_of_order_is_decided_in_this_method": false}, "notes_on_the_results": {"notes": ["No mode is imaginary at the wavevectors that were calculated. Between them the interpolation dips to 9i cm⁻¹ in a few modes, which is probably its own error. Calculated directly at q = (1/5, 0, 0), where it gave 9i, the lowest mode is 25 cm⁻¹.", "The optical frequencies at Γ are without the shift of the longitudinal modes, which takes none above the highest.", "The zone's boundary is listed only where a wave doubles the cell. The softest mode there has 61% of its kinetic energy on Ir, 22% on Sr and 17% on O, and moves the atoms mostly perpendicular to c.", "The displacements are unsettled and may be far off, and the sums at 50 to 200 K are less sure than the rest, since they rest on the longest waves, which the interpolation makes too soft.", "The forces are those of its calculated antiferromagnetic order at 0 K.", "The dispersion's lines are in the reciprocal axes of the conventional cell, and run from Γ up to the wave that doubles the primitive cell. A point with * is interpolated, which is least sure for the lowest branches, and can make a real mode imaginary. At ζ = 0 the longitudinal modes have their shift for that direction. The moments make some equivalent directions unlike. Each line is only one of those, and its indices don't say which. Here the interpolation may well make the lowest modes too soft.", "The remaining notes are on the crystal's structure and ground state.", "The magnetic order is undecided, since the states that were compared may fill their orbitals differently.", "In its magnetic order, a distortion strains the crystal by up to 1.7% and shifts atoms by up to 0.04 Å, which is averaged out in the structure that is given.", "Without a U, the gap in r²SCAN of a compound with moments on an open d shell can be several times too narrow.", "By the formula's charges, its Ir has four 5d electrons, and in an octahedron spin–orbit coupling usually leaves such an ion with no moment (J = 0). So the real crystal may well have no moments on Ir, and no order of them. In our tests K₂OsBr₆ and Ba₂YIrO₆ kept their moments even with the coupling, though both are really non-magnetic (Warzanowski et al., doi:10.1103/PhysRevB.108.125120, 2023; and Hammerath et al., arXiv:1707.06027, 2017)."]}, "run_times": {"this_property": ["r²SCAN single point, 83 runs (spin-polarised): from 16 s (18 atoms, 240 k-points) to 4.9 min (36 atoms, 120 k-points) on 16 vCPUs, summing to 1.8 h.", "PBEsol+U single point, 12 runs (18 atoms, spin-polarised): from 6 s (24 k-points, light settings) to 19 s (36 k-points) on 4 vCPUs (AMD EPYC), summing to 2.1 min.", "PBEsol+U single point, 2 runs (18 atoms, spin-polarised): 11 s (192 k-points) and 12 s (150 k-points) on 16 vCPUs (AMD EPYC).", "PBEsol+U search for the lowest filling of the orbitals, 2 runs (18 atoms, 12 k-points, spin-polarised, light settings): 5 s each on 4 vCPUs (AMD EPYC).", "PBEsol+U relaxation (18 atoms, 72 k-points, spin-polarised, 9 steps): 17 s on 16 vCPUs (AMD EPYC).", "PBEsol+U single point with band energies, 3 runs (18 atoms, 150 k-points, spin-polarised): from 15 s (bands at 17 k-points) to 28 s (bands at 176 k-points) on 16 vCPUs (AMD EPYC), summing to 62 s.", "PBEsol+U DFPT permittivity and Born charges with their ground state (18 atoms, 150 k-points, 600-point k-mesh for the field's response in a reduced basis, spin-polarised): 4.4 min on 32 vCPUs (AMD EPYC).", "phonopy, phonon spectrum and thermal properties from given force constants (9 atoms): 4 s on 4 vCPUs (AMD EPYC).", "phonopy, phonon density of states from given force constants (9 atoms): 2 s on 4 vCPUs (AMD EPYC).", "phonopy, phonon dispersion from given force constants (9 atoms): 1 s on 4 vCPUs (AMD EPYC).", "Together these used 32 vCPU-hours."]}}